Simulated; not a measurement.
{"material": "amorphous SiO₂/largely crystalline HfO₂ with an oxide layer of 50% Dy and 50% Ta", "family": "dipole layers between amorphous silica and largely crystalline hafnia", "design": {"dopant": "Ta", "codopant": "Dy", "share": 50}, "added_cations_1e14_per_cm2": {"Dy": 3.63, "Ta": 3.63}, "method": "Learned potentials made this structure. NEP89 quenched the two films, and PET-MAD relaxed them, and then, with every mass set to 25 u, melted the middle of the stack at 5000 K, held it at 3200 K for 4.5 ps, cooled it to 1400 K in 9 ps and then to 100 K, and relaxed it. r²SCAN in our DFT code at 500 eV (PAW, Γ point, dipole correction) then relaxed it for up to 12 steps, towards 0.12 eV/Å. Atoms tagged 0 stayed where the potentials put them, and those tagged 2 moved as one body. The undoped stacks' and crystalline oxides' values were calculated beforehand in our DFT code, with the same PAW files. A threshold shift is the vacuum step of a blank, which is the same stack with a layer of HfO₂, less this stack's. The learned potential is poor for open 4f shells, so it melted Y in place of Dy, and only the DFT relaxation tells the two apart. There Dy is trivalent, with its 4f electrons held in the core, so their levels are left out of the gap.", "check_against_measurements": "This method missed its check: for six elements, differences between mean shifts were 0.32 V off, where 0.25 was allowed and predicting no change gives 0.44. That supports a large change's direction, and not its size. The other quantities are unchecked. Measured with Dy alone, in other stacks: about −0.25 V from a 1 nm cap, of which an unknown share reached the interface (Van Elshocht et al., Journal of Vacuum Science and Technology B 27, 209, 2009).", "limits": "There is no silicon channel, gate metal or fixed charge, and the layer was put at the interface by hand. The potentials have no explicit long-range electrostatics. PET-MAD's energies favour large dipoles more than r²SCAN's do, so it probably exaggerates differences between layers. The slab's free faces can set its gap. The melt's height is fixed by an assumed volume for each oxide, which the added thickness mostly repeats.", "note": "This is one small glass. Its step scatters from glass to glass by 0.6 to 1.2 V, depending on the layer, so only the mean of many is a prediction. A state's shares are as our DFT code divides it among the atoms, and another division would give other shares.", "caution": "Some of these results are doubtful; see the notes after them.", "zero_of_the_shifts": "The blank only adds HfO₂ to HfO₂, which should shift nothing, yet its vacuum step lies 0.26 ± 0.05 V from that of the stack with no layer, for an unknown cause. So the zero of these shifts is unsure by about that much, and those from the blank were mostly more negative than the measured ones. This layer's mean shift is negative from the blank and positive from the stack with no layer, so the calculation doesn't show which way it moves a threshold.", "threshold_shift_of_all_cells_V": {"mean": -0.116, "standard_error": 0.074, "cells": 128, "mean_from_the_stack_with_no_layer": 0.149}, "r2SCAN": {"vacuum_step_hafnia_less_silica_eV": -3.211, "slab_gap_eV": 2.552, "highest_filled_state_shares": {"Si": 0.03, "O": 0.94, "Hf": 0.0, "Dy": 0.03, "Ta": 0.0}, "lowest_empty_state_shares": {"Si": 0.0, "O": 0.39, "Hf": 0.6, "Dy": 0.0, "Ta": 0.01}, "threshold_shift_V": 1.731, "largest_force_left_eV_per_angstrom": 0.092, "dopants": {"Dy": {"effective_coordination_number": 4.89, "oxygen_bond_angstrom": 2.244, "share_of_its_oxygens_on_Si": 0.61, "share_of_its_oxygens_on_Hf": 0.28}, "Ta": {"effective_coordination_number": 5.27, "oxygen_bond_angstrom": 1.966, "share_of_its_oxygens_on_Si": 0.48, "share_of_its_oxygens_on_Hf": 0.48}}, "Si_O_Si_bridges": 38, "oxygens_on_one_Si": 20, "O_O_bonds": 0}, "structure_from_the_learned_potentials": {"cell_angstrom": [10.5, 10.5, 30.0], "elements": "Si O Si O O O O O O Si O O Si O O O Si O O O Si O O O Si O O O O O Si O Si Si Si Si Si Si O O O O O Si Si O O O Si O O Si O Si Si O O Si O Si O O O O Si O O O O O Si O O Hf O O O O O O O O Hf Hf O Hf O O Hf O O O O O O O O O Hf Hf Hf Hf Hf Hf Hf O Hf O O O O O Hf Hf Hf Hf O O O Hf O O O Hf O O O Hf O O O O O Hf Hf O O O O Hf O Hf O O O O Dy O O O O O O O O O Ta Ta Ta Dy O Ta O Dy O Dy O O", "tags": "001010011000010001111111000001010000111000110110110101100110010001101110211221221112112121212112221212111221111211212211222211222212122112121221111111111111111111111111", "positions_angstrom": [[4.132, 8.754, 6.183], [2.688, 8.373, 5.481], [6.097, 4.129, 15.419], [7.721, 10.191, 6.544], [6.963, 3.849, 14.116], [3.812, 10.216, 6.791], [1.936, 1.716, 6.301], [4.656, 3.336, 15.579], [2.184, 8.896, 12.717], [5.612, 3.394, 6.895], [0.353, 2.418, 8.391], [10.269, 0.332, 6.897], [8.254, 7.881, 8.718], [9.419, 3.115, 10.518], [8.756, 3.938, 8.153], [3.432, 5.638, 8.601], [9.342, 2.672, 8.984], [1.813, 10.336, 10.45], [4.262, 0.714, 10.856], [4.334, 3.963, 10.656], [1.815, 8.846, 11.146], [6.888, 4.752, 10.556], [7.869, 9.987, 14.669], [1.398, 5.958, 9.929], [0.407, 1.832, 6.853], [3.043, 1.366, 8.57], [9.001, 9.326, 8.701], [4.945, 4.82, 6.471], [0.233, 7.231, 5.802], [9.479, 6.028, 11.976], [9.237, 6.753, 6.241], [2.962, 8.002, 10.308], [8.638, 3.799, 6.526], [2.546, 6.866, 9.226], [3.883, 5.871, 7.046], [1.753, 7.31, 6.328], [9.401, 7.577, 11.47], [3.281, 3.427, 11.747], [2.259, 2.42, 10.893], [9.83, 2.774, 6.025], [2.514, 5.866, 6.151], [5.71, 3.415, 8.499], [9.613, 0.823, 13.189], [10.397, 2.078, 13.923], [7.04, 8.724, 6.325], [6.448, 9.878, 16.944], [10.416, 9.494, 14.778], [8.46, 1.379, 8.506], [5.829, 3.674, 10.113], [8.925, 8.651, 12.637], [4.424, 7.41, 7.071], [4.976, 7.072, 15.918], [5.634, 8.903, 5.521], [2.136, 5.602, 15.589], [9.206, 9.822, 13.705], [9.16, 6.843, 7.864], [8.917, 5.226, 5.813], [2.816, 1.056, 10.147], [8.251, 7.541, 10.289], [3.354, 1.25, 7.002], [6.888, 8.104, 7.846], [0.313, 8.227, 10.974], [7.098, 3.296, 6.229], [4.581, 2.198, 6.49], [8.854, 0.055, 7.656], [5.842, 0.423, 13.073], [4.123, 2.441, 12.815], [1.863, 7.658, 7.948], [3.369, 6.718, 15.585], [2.395, 4.53, 12.404], [5.183, 1.422, 11.99], [8.114, 7.74, 5.578], [9.171, 1.552, 24.465], [6.389, 1.438, 17.76], [7.561, 6.747, 18.896], [6.362, 1.55, 24.515], [9.172, 5.055, 24.462], [8.029, 8.54, 20.919], [1.432, 3.301, 22.703], [3.927, 8.551, 24.466], [5.233, 8.348, 20.148], [10.491, 4.966, 20.453], [1.388, 8.645, 18.965], [10.466, 10.299, 24.092], [7.902, 5.075, 20.836], [4.078, 3.43, 20.341], [3.922, 1.557, 24.461], [5.177, 5.264, 20.073], [7.799, 1.552, 22.992], [5.676, 0.147, 19.226], [3.963, 6.8, 22.506], [0.321, 1.632, 20.425], [9.177, 8.553, 24.465], [5.599, 2.944, 19.078], [5.282, 7.388, 17.481], [3.919, 5.055, 24.466], [6.361, 5.05, 24.516], [3.956, 3.308, 22.506], [6.83, 4.852, 18.978], [5.216, 6.801, 24.092], [6.543, 8.624, 18.582], [2.55, 5.052, 22.99], [9.494, 3.14, 20.47], [9.103, 6.854, 20.344], [3.949, 6.846, 20.446], [6.682, 3.302, 22.702], [10.468, 6.801, 24.087], [0.193, 3.11, 18.184], [6.175, 1.452, 15.788], [8.21, 1.506, 20.833], [8.393, 3.643, 18.861], [9.208, 3.3, 22.508], [1.448, 5.11, 19.094], [1.648, 1.519, 18.811], [7.798, 5.052, 22.991], [4.112, 10.163, 20.379], [9.211, 10.3, 22.508], [1.112, 5.052, 24.513], [6.973, 3.832, 16.874], [9.32, 10.276, 20.306], [1.111, 1.55, 24.519], [6.368, 8.553, 24.517], [6.685, 10.3, 22.7], [5.211, 3.302, 24.09], [2.768, 5.062, 20.871], [0.231, 10.47, 18.522], [6.687, 6.803, 22.705], [5.219, 10.3, 24.09], [1.435, 10.302, 22.703], [3.961, 10.298, 22.509], [2.38, 1.796, 16.862], [9.211, 6.803, 22.505], [2.623, 3.42, 18.988], [2.554, 8.553, 22.992], [2.548, 1.552, 22.992], [2.761, 10.212, 18.864], [3.197, 1.544, 20.677], [1.438, 6.803, 22.698], [10.387, 6.723, 18.627], [10.462, 3.3, 24.092], [8.824, 7.837, 16.469], [7.803, 8.552, 22.993], [1.118, 8.55, 24.515], [2.776, 8.602, 20.878], [2.533, 6.87, 19.038], [8.339, 9.565, 18.705], [8.052, 4.063, 12.219], [6.27, 2.356, 11.161], [1.047, 8.378, 16.974], [1.488, 1.721, 14.162], [5.168, 8.442, 15.032], [0.026, 8.556, 20.428], [9.428, 5.035, 16.483], [0.942, 6.605, 14.989], [1.534, 5.45, 17.097], [9.796, 2.209, 15.51], [5.834, 10.326, 14.935], [9.184, 3.245, 17.003], [3.044, 2.27, 15.21], [9.165, 10.029, 16.687], [8.33, 1.486, 17.553], [10.291, 6.805, 16.641], [2.303, 4.118, 15.068], [0.591, 4.589, 11.244], [10.063, 3.412, 13.13], [2.056, 8.865, 14.757], [3.884, 0.405, 15.021], [5.794, 5.754, 15.49]]}, "structure_after_r2SCAN": {"cell_angstrom": [10.5, 10.5, 30.0], "elements": "Si O Si O O O O O O Si O O Si O O O Si O O O Si O O O Si O O O O O Si O Si Si Si Si Si Si O O O O O Si Si O O O Si O O Si O Si Si O O Si O Si O O O O Si O O O O O Si O O Hf O O O O O O O O Hf Hf O Hf O O Hf O O O O O O O O O Hf Hf Hf Hf Hf Hf Hf O Hf O O O O O Hf Hf Hf Hf O O O Hf O O O Hf O O O Hf O O O O O Hf Hf O O O O Hf O Hf O O O O Dy O O O O O O O O O Ta Ta Ta Dy O Ta O Dy O Dy O O", "tags": "001010011000010001111111000001010000111000110110110101100110010001101110211221221112112121212112221212111221111211212211222211222212122112121221111111111111111111111111", "positions_angstrom": [[4.132, 8.754, 6.183], [2.688, 8.373, 5.481], [6.114, 4.046, 15.234], [7.721, 10.191, 6.544], [6.958, 3.763, 13.931], [3.812, 10.216, 6.791], [1.936, 1.716, 6.301], [4.691, 3.258, 15.474], [2.215, 8.917, 12.61], [5.612, 3.394, 6.895], [0.353, 2.418, 8.391], [10.269, 0.332, 6.897], [8.254, 7.881, 8.718], [9.421, 3.109, 10.517], [8.756, 3.938, 8.153], [3.432, 5.638, 8.601], [9.342, 2.672, 8.984], [1.762, 10.37, 10.407], [4.226, 0.704, 10.817], [4.376, 3.975, 10.653], [1.818, 8.864, 11.052], [6.911, 4.768, 10.521], [7.943, 10.009, 14.444], [1.404, 5.979, 9.941], [0.407, 1.832, 6.853], [3.043, 1.366, 8.57], [9.001, 9.326, 8.701], [4.945, 4.82, 6.471], [0.233, 7.231, 5.802], [9.547, 5.983, 11.908], [9.237, 6.753, 6.241], [2.99, 8.036, 10.255], [8.638, 3.799, 6.526], [2.546, 6.866, 9.226], [3.883, 5.871, 7.046], [1.753, 7.31, 6.328], [9.449, 7.524, 11.383], [3.318, 3.446, 11.717], [2.27, 2.453, 10.878], [9.83, 2.774, 6.025], [2.514, 5.866, 6.151], [5.71, 3.415, 8.499], [9.686, 0.795, 12.905], [10.463, 2.001, 13.714], [7.04, 8.724, 6.325], [6.56, 9.784, 16.683], [10.495, 9.535, 14.568], [8.46, 1.379, 8.506], [5.858, 3.686, 10.084], [8.955, 8.585, 12.539], [4.424, 7.41, 7.071], [4.991, 6.995, 15.703], [5.634, 8.903, 5.521], [2.182, 5.518, 15.269], [9.284, 9.824, 13.489], [9.16, 6.843, 7.864], [8.917, 5.226, 5.813], [2.787, 1.072, 10.122], [8.252, 7.496, 10.272], [3.354, 1.25, 7.002], [6.888, 8.104, 7.846], [0.333, 8.219, 10.889], [7.098, 3.296, 6.229], [4.581, 2.198, 6.49], [8.854, 0.055, 7.656], [5.896, 0.352, 12.884], [4.154, 2.412, 12.777], [1.863, 7.658, 7.948], [3.407, 6.642, 15.319], [2.457, 4.569, 12.369], [5.21, 1.406, 11.882], [8.114, 7.74, 5.578], [9.2, 1.451, 24.103], [6.443, 1.359, 17.495], [7.594, 6.648, 18.547], [6.391, 1.449, 24.153], [9.201, 4.954, 24.101], [8.029, 8.423, 20.565], [1.461, 3.2, 22.342], [3.956, 8.45, 24.104], [5.265, 8.266, 19.881], [10.531, 4.864, 20.149], [1.421, 8.538, 18.638], [10.495, 10.198, 23.73], [7.909, 4.99, 20.499], [4.108, 3.348, 19.988], [3.951, 1.456, 24.099], [5.185, 5.171, 19.703], [7.828, 1.451, 22.63], [5.728, 0.048, 18.937], [3.992, 6.699, 22.144], [0.361, 1.506, 20.117], [9.206, 8.452, 24.104], [5.669, 2.846, 18.813], [5.239, 7.356, 17.27], [3.948, 4.954, 24.105], [6.39, 4.949, 24.154], [3.986, 3.207, 22.144], [6.863, 4.764, 18.652], [5.245, 6.7, 23.73], [6.599, 8.535, 18.328], [2.579, 4.952, 22.628], [9.56, 3.032, 20.12], [9.134, 6.757, 19.981], [3.981, 6.753, 20.071], [6.711, 3.201, 22.341], [10.498, 6.7, 23.726], [0.242, 3.024, 17.922], [6.201, 1.368, 15.545], [8.242, 1.417, 20.482], [8.473, 3.618, 18.547], [9.237, 3.199, 22.147], [1.467, 5.005, 18.756], [1.722, 1.406, 18.494], [7.828, 4.951, 22.63], [4.142, 10.057, 20.03], [9.24, 10.199, 22.146], [1.141, 4.951, 24.151], [7.03, 3.713, 16.636], [9.393, 10.201, 19.953], [1.14, 1.449, 24.157], [6.397, 8.452, 24.156], [6.714, 10.2, 22.338], [5.24, 3.201, 23.728], [2.793, 4.973, 20.524], [0.291, 10.366, 18.221], [6.716, 6.702, 22.343], [5.248, 10.199, 23.728], [1.464, 10.201, 22.342], [3.99, 10.197, 22.147], [2.413, 1.649, 16.576], [9.24, 6.702, 22.144], [2.68, 3.332, 18.634], [2.583, 8.452, 22.63], [2.577, 1.451, 22.631], [2.821, 10.085, 18.504], [3.214, 1.444, 20.315], [1.467, 6.702, 22.336], [10.403, 6.596, 18.29], [10.491, 3.199, 23.73], [8.881, 7.755, 16.108], [7.832, 8.451, 22.631], [1.147, 8.449, 24.153], [2.791, 8.501, 20.527], [2.554, 6.766, 18.692], [8.42, 9.433, 18.401], [8.134, 4.13, 12.128], [6.282, 2.339, 11.071], [1.091, 8.253, 16.667], [1.555, 1.628, 13.929], [5.263, 8.336, 14.805], [0.048, 8.444, 20.1], [9.471, 4.911, 16.141], [0.971, 6.482, 14.663], [1.56, 5.364, 16.773], [9.839, 2.01, 15.298], [5.908, 10.219, 14.71], [9.234, 3.149, 16.72], [3.126, 2.179, 14.944], [9.184, 9.969, 16.404], [8.38, 1.402, 17.36], [10.324, 6.699, 16.284], [2.38, 4.0, 14.846], [0.652, 4.535, 11.182], [10.149, 3.41, 13.068], [2.157, 8.983, 14.621], [3.93, 0.263, 14.807], [5.836, 5.665, 15.373]]}, "notes_on_the_results": {"known_limit": "Where our DFT code holds a lanthanide's 4f shell in the core, it uses pslibrary's PAW files with an added f projector. That projector was set by agreement with VASP, so a repeat in VASP isn't wholly independent. "}, "run_times": ["melt and quench of 2 cells with the learned potential PET-MAD, 64 runs (168 atoms): 2,017 to 6,355 s each on 4 vCPUs (AMD EPYC, Intel Xeon).", "r²SCAN relaxation in our DFT code, 128 runs (168 atoms): 111 to 1,017 s each on 16 vCPUs (AMD EPYC, Intel Xeon).", "HSE06 single point in our DFT code, 4 runs (168 atoms): 610 to 1,222 s each on 16 vCPUs (AMD EPYC, Intel Xeon)."]}